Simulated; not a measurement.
{"formula": "CuGaTe2", "space_group": "I-42d", "property": "point defect", "of": {"defect": "Ni on Cu's site"}, "method": {"name": "DD-RSH-CAM supercell at one k-point, with the atoms held where r²SCAN+rVV10 left them after a search in PBEsol, and corrected for its size", "program": "VASP 6.6.1, with our DFT code for the band gap and the permittivities, and pydefect 0.10.1 for the correction", "known_error": "Only four levels of V to Ni in semiconductors were checked, which were 0.5 eV from measured ones on average and up to 1.2."}, "notes": ["Charges from +3 to −1 were calculated, in a supercell of 48 atoms whose images lie 11.2 Å apart. There, at one mean-value k-point, away from Γ, VASP relaxed 20 defect structures with PBEsol, and then, with r²SCAN+rVV10, the best at each charge that the defect held. A relaxation stops, often at its first step in the second functional, once it is predicted to gain under 4 meV more in the first or 8 meV in the second, and that gain is counted. One that runs out of steps may have up to 50 meV left. The size correction (after Kumagai and Oba) uses a static permittivity of 13.0 to 13.7 by axis.", "Where Ni has a partly filled d or f shell, its levels are less sure, since its structures and spins are r²SCAN's, and a hybrid too can misplace such a shell.", "Only the nearest neighbours are listed, so longer bonds may be left out.", "The remaining notes are on the crystal's structure and ground state.", "r²SCAN+rVV10 puts Cu's and Ag's filled d levels too high, so such a compound's gap is typically 0.6 to 1.1 eV too narrow, and can close.", "With spin–orbit coupling a gap in r²SCAN+rVV10 is usually too narrow, so it needn't be nearer the real one than the gap without."], "caution": "Some of these results are doubtful; see the notes after them.", "structure": {"cell": {"a": 5.998, "c": 11.964}, "sites": [["Cu", "4a", 0, 0, 0], ["Ga", "4b", 0, 0, 0.5], ["Te", "8d", 0.2383, 0.25, 0.125]], "relaxed_in": "r²SCAN+rVV10", "starting_structure": "a calculated one from the Materials Project"}, "values": {"host_band_gap_eV": 1.74, "stable_charges": [1, 0], "transition_levels": [{"charges": "+1/0", "above_valence_band_eV": 0.81, "below_conduction_band_eV": 0.93}]}, "ground_state": {"method": "r²SCAN+rVV10", "program": "our DFT code", "energy_above_hull_meV_per_atom": 0, "magnetic_order": "none"}, "notes_on_the_results": {"notes": ["VASP then ran DD-RSH-CAM on three of the defect's structures and on the perfect cell, with the atoms held. Those are the states that were stable in r²SCAN or might become so, and the hybrid hasn't tested any other charge. The valence-band top is the perfect cell's highest level, moved by r²SCAN's step from its k-point to the true top, and the gap of 1.7 eV is DD-RSH-CAM's by our DFT code. These values leave out spin–orbit coupling, which narrows the ground state's gap by 0.19 eV. DD-RSH-CAM's share of exact exchange falls from 100% at short range to 9% at long range, which is the inverse of the crystal's electronic permittivity, and is half way between at 0.4 Å. In our tests DD-RSH-CAM gives Cu₂O its measured gap, but makes those of CuCl, CuBr and CuI 0.5 to 0.8 eV too wide.", "As the Fermi level rises through the gap, the defect's charge goes from +1 to 0. (+1/0) lies 0.81 eV above the valence-band top and 0.93 eV below the conduction-band bottom. No negative state was found to be stable in the gap.", "Counting from the valence-band top, the study from r²SCAN+rVV10's energies, in HSE06's gap of 1.4 eV, has (+1/0) at 0.29 eV; (0/−1) at 0.80 eV. That puts (+1/0) 1.10 eV and (0/−1) 0.60 eV below HSE06's conduction-band bottom.", "At a charge of +1, with two unpaired electrons and 94% of the atoms' spin on one Ni, it has 4 Te at 2.52 Å, where Cu had 4 Te at 2.55 Å. At a charge of 0, with one unpaired electron and 96% of the atoms' spin on one Ni, it has 4 Te at 2.51 Å, where Cu had 4 Te at 2.55 Å.", "At a charge of +1, DD-RSH-CAM leaves a force of 0.8 eV/Å, net of any in the perfect cell, on an atom, so that state might gain up to some tenths of an eV by relaxing.", "The remaining notes are on the crystal's structure and ground state.", "Learned potentials relaxed some other structures of this formula and put them higher, and DFT didn't calculate them, so one may still be lower."]}, "run_times": {"this_property": ["Our DFT code, r²SCAN DFPT permittivity and Born charges with their ground state (8 atoms, 200 k-points, further k-points of its own for the field's response): 4.6 min on 4 vCPUs (Intel Xeon Platinum 8259CL).", "Our DFT code, RPA@r²SCAN dielectric matrix at one q-point with its ground state (8 atoms, 4 k-points, 898 empty bands, 150 eV screening cutoff): 13 s on 16 vCPUs (AMD EPYC).", "Our DFT code, DD-RSH-CAM single point (8 atoms, 75 k-points): 51 s on 16 vCPUs (Intel Xeon).", "Our DFT code, DD-RSH-CAM's screened stand-in single point with band energies (8 atoms, 75 k-points, bands at 2 k-points): 47 s on 16 vCPUs (AMD EPYC).", "Our DFT code, r²SCAN single point, 2 runs (8 atoms): 7 s (75 k-points) and 12 s (200 k-points) on 4 vCPUs (AMD EPYC).", "Our DFT code, r²SCAN single point with band energies, 3 runs (8 atoms): from 9 s (147 k-points, bands at 3 k-points) to 21 s (147 k-points, bands at 70 k-points) on 4 vCPUs (AMD EPYC), summing to 39 s.", "Our DFT code, HSE06 single point with band energies (8 atoms, 75 k-points, bands at 2 k-points): 49 s on 16 vCPUs (AMD EPYC).", "Our DFT code, r²SCAN DFPT Γ-point phonons, permittivity and Born charges with their ground state (8 atoms, 147 k-points, further k-points of its own for the field's response): 54 s on 16 vCPUs (AMD EPYC).", "pydefect, finite-size charge corrections, 22 runs: 2 to 3 s each on 4 vCPUs, summing to 53 s.", "Its runs, timed or not, include those on the perfect crystal, and the semilocal search for the defect's structures."]}}